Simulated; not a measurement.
{"material": "amorphous Hf₉₃Ti₇ oxide", "family": "amorphous high-κ oxides", "design": {"base": "Hf", "second": "Ti", "second_percent": 7, "third": null, "third_percent": 0, "fourth": null, "fourth_percent": 0, "nitrogen": 0}, "nominal_atomic_percent": {"Hf": 31.0, "O": 66.67, "Ti": 2.33}, "method": "The learned potential PET-MAD-S 1.6 cooled 6 melts of about 100 atoms (starting temperature 4300 to 4500 K) at 95 to 280 K/ps, with its pressure corrected to DFT's, to 45% of their starting temperature, and then to 300 K in a few ps. r²SCAN+rVV10 then relaxed each glass's atoms and volume at 0 K. Springs kept the hot anions from pairing. So fast a quench leaves more disorder than a real glass has, and the composition may really crystallise or unmix. VASP then calculated the cells in r²SCAN+rVV10 at one k-point, without spin. A cell counts as relaxed if no force is over 0.15 eV/Å. A learned potential proposes how the ions follow a strain or a field, and directions in which it slides are pinned. That can leave one cell's modulus a fifth too high. The moduli are Voigt's averages, an upper bound. Neighbours are counted within 1.32 times the cation's usual distance to its three nearest anions, and their means are over the cations. The mean bond length averages each kind of bond's median. The formation energy is from the elements' crystals and molecules, whose runs had their own cutoff and k-meshes, with no correction. The electrons' responses are plain r²SCAN's. The spectrum is of independent electrons on a finer mesh, with the empty bands raised by HSE06's shift. Tauc's line is fitted where α is 30,000 to 200,000 per cm, and no gap is given where it ends well below the cells' lowest transitions. The index is at 633 nm, from ε∞ in a finite field, with that spectrum's dispersion.", "check_against_measurements": {"summary": "Against measurements on dense films and bulk glasses of oxides and oxynitrides, this method's mean error, and its root-mean-square error in a change, were: density 1% low and 5% (45 cases); Young's modulus 18% low and 21% (29 cases); index 1% high and 3% (34 cases); dielectric constant κ 3% low and 37% (76 cases); Tauc gap 13% low and 23% (31 cases, and 1 with no value). Over amorphous materials of all sorts, they were 1% high and 2% for 50 bond lengths, and 1% high and 13% for 53 coordination numbers. No formation energy or thermal conductivity was compared.", "properties": {"density": {"bar": "met", "least_change_taken_as_resolved": "12%"}, "Young's modulus": {"bar": "missed, with an error in a change of 21% (23% among films), against a bar of 11% and 64% for predicting no change", "least_change_taken_as_resolved": "26%"}, "refractive index": {"bar": "missed, with an error in a change of 4.1% among films, against a bar of 3.5% and 19% for predicting no change", "least_change_taken_as_resolved": "7%"}, "dielectric constant κ": {"bar": "missed, with an error in a change of 37% (45% among films), against a bar of 15% and 90% for predicting no change", "least_change_taken_as_resolved": "57%"}, "Tauc gap": {"bar": "missed, with an error in a change of 23%, against a bar of 9% and 39% for predicting no change", "least_change_taken_as_resolved": "26%"}, "mean bond length": {"bar": "missed, with an error in a change of 2.7% among films, against a bar of 2% and 22% for predicting no change", "least_change_taken_as_resolved": "4%"}, "mean coordination number": {"bar": "missed, with an error in a change of 13% (15% among films), against a bar of 10% and 69% for predicting no change", "least_change_taken_as_resolved": "17%"}}}, "density_g_per_cm3": {"mean": 9.08, "standard_error": 0.049, "cells": 6}, "youngs_modulus_gpa": {"mean": 135.877, "standard_error": 3.267, "cells": 6}, "refractive_index": {"mean": 2.109, "standard_error": 0.009, "cells": 4}, "static_dielectric_constant": {"mean": 19.666, "standard_error": 0.768, "cells": 4}, "tauc_gap_ev": {"mean": 4.573, "standard_error": 0.113, "cells": 4}, "mean_coordination": {"mean": 6.36, "standard_error": 0.032, "cells": 6}, "mean_bond_length_angstrom": {"mean": 2.097, "standard_error": 0.004, "cells": 6}, "formation_energy_ev_per_atom": {"mean": -3.69, "standard_error": 0.006, "cells": 6}, "reuss_lower_bound_on_youngs_modulus_gpa": 119.654, "neighbours": {"Hf": {"O": {"number": 6.43, "median_distance_angstrom": 2.108}}, "O": {"Hf": {"number": 2.99, "median_distance_angstrom": 2.108}, "Ti": {"number": 0.19, "median_distance_angstrom": 1.936}}, "Ti": {"O": {"number": 5.429, "median_distance_angstrom": 1.936}}}, "spectrum": {"note": "Near and below the gap it includes the defect states that so fast a quench leaves.", "photon_energy_ev": [3.6, 4.1, 4.6, 5.1, 5.6, 6.1, 6.6, 7.1, 7.6], "epsilon_2": [0.0, 0.0, 0.009, 0.205, 0.516, 0.967, 1.763, 3.025, 4.433]}, "notes_on_the_results": {"remarks": ["1 of the 6 melts showed Bragg peaks at first, and ended amorphous only when cooled again, faster.", "HSE06's highest filled and lowest empty levels at Γ, which may be a defect's, lie 4.58, 4.80, 4.92, 4.60 eV apart in the cells. It puts the six levels on each side of the gap 1.23 eV further apart, on average, than r²SCAN does.", "Tauc's line is fitted to the cells' mean r²SCAN spectrum of independent electrons, raised by that much, where α is 30,000 to 200,000 cm⁻¹. α first reaches 10,000 cm⁻¹ at 4.95 eV and 100,000 cm⁻¹ at 5.95 eV.", "The cells' own indices are 2.129, 2.117, 2.091, 2.097, and those cells' mean density is 9.096 g/cm³."]}, "run_times": ["melt and quench on the learned potential PET-MAD-S 1.6, 4 runs (99 atoms): 3,669 to 5,099 s each on 4 vCPUs (AMD EPYC, Intel Xeon).", "r²SCAN+rVV10 relaxation in VASP, 6 runs (99 to 102 atoms): 439 to 1,669 s each on 16 vCPUs (AMD EPYC, Intel Xeon).", "r²SCAN response to a field in VASP, 4 runs (99 to 102 atoms): 797 to 1,464 s each on 16 vCPUs (AMD EPYC, Intel Xeon).", "r²SCAN+rVV10 force constants in VASP, 4 runs (99 to 102 atoms): 666 to 1,767 s each on 16 vCPUs (AMD EPYC, Intel Xeon).", "r²SCAN+rVV10 elastic constants in VASP, 6 runs (99 to 102 atoms): 1,008 to 3,268 s each on 16 vCPUs (AMD EPYC, Intel Xeon).", "HSE06 levels in VASP, 4 runs (99 to 102 atoms): 192 to 284 s each on 16 vCPUs (AMD EPYC, Intel Xeon).", "r²SCAN optical spectrum in VASP, 4 runs (99 to 102 atoms): 892 to 1,186 s each on 16 vCPUs (AMD EPYC).", "melt and quench on the learned potential PET-MAD-S 1.6 (with VASP's single points, to correct its pressure), 2 runs (102 atoms): 5,356 to 7,250 s each on 4 vCPUs (AMD EPYC)."]}